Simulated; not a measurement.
{"formula": "BiMoS", "space_group": "C2/m", "property": "electric field gradients and quadrupole couplings", "method": {"name": "r²SCAN+rVV10", "program": "dft", "known_error": "In our tests on 74 crystals, 83 quadrupole couplings of various elements lay typically 10% from the measured ones, and within 25% four times in five, though small ones can be far off."}, "notes": ["The gradients are for atoms at rest. Vzz is the tensor's principal value of largest size. A coupling is the size of eQVzz/h, for the isotope's tabulated quadrupole moment Q (Stone, IAEA, INDC(NDS)-0833, 2021, and for Bi arXiv:2503.19488). The gradients are calculated with harder PAW data than usual, which can change the gradients at elements other than Bi by about a tenth.", "Spin–orbit coupling is left out, which can move the gradients at and beside Bi. In our tests it moved some heavy elements' by next to nothing, and Bi's in Bi₂Se₃ by over half."], "caution": "Some of these results are doubtful; see the notes after them.", "values": {"sites": {"Bi": {"Vzz_1e21_V_per_m2": -68.3, "asymmetry": 0.55, "Vzz_axis": "at 40° to its shortest bond (to Mo)", "isotope": "209Bi", "quadrupole_coupling_size_MHz": 697, "highest_NQR_line_MHz": 113}, "Mo": {"Vzz_1e21_V_per_m2": -3.89, "asymmetry": 0.22, "isotope": "95Mo", "quadrupole_coupling_size_MHz": 2.07, "highest_NQR_line_MHz": 0.615}, "S": {"Vzz_1e21_V_per_m2": -3.68, "asymmetry": 0.08, "isotope": "33S", "quadrupole_coupling_size_MHz": 6.17, "highest_NQR_line_MHz": 3.09}}}, "structure": {"cell": {"a": 13.022, "b": 3.24, "c": 6.702, "beta": 111.49}, "sites": [["Bi", "4i", 0.1248, 0, 0.4748], ["Mo", "4i", 0.2382, 0, 0.1528], ["S", "4i", 0.3906, 0, 0.042]], "relaxed_in": "r²SCAN+rVV10", "starting_structure": "a calculated one from the Alexandria database"}, "ground_state": {"method": "r²SCAN+rVV10", "program": "dft", "energy_above_hull_meV_per_atom": 56, "magnetic_order": "none"}, "notes_on_the_results": {"notes": ["By Löwdin's projections, Bi's p orbital along the axis of Vzz holds 1.24 electrons, and the two across it 0.97 each on average. These counts move charge from anions to cations, so they compare only between sites with like neighbours, and to about 0.03 electron. In our tests such counts followed large changes of a gradient, but not always those of about 10%.", "At Mo and S, a coarser mesh of k-points may change the gradient by up to a quarter, or by 0.04 × 10²¹ V/m² where it is small."]}, "run_times": {"this_property": ["r²SCAN+rVV10 single point with electric field gradients, 2 runs (6 atoms, 800 eV cutoff): 45 s (1,470 k-points) and 91 s (3,600 k-points) on 16 vCPUs (Intel Xeon).", "r²SCAN+rVV10 single point (6 atoms, 756 k-points): 11 s on 16 vCPUs (Intel Xeon).", "Together these used 39 vCPU-minutes."]}}